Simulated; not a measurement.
{"formula": "Ca5MgSe6", "space_group": "C2/m", "property": "band gap under pressure", "method": {"name": "r²SCAN+rVV10, from cells of slightly less and more volume with the shape and atoms relaxed, at 0 K", "program": "dft", "known_error": "In our tests of r²SCAN on nine mostly stiff crystals without moments, the gap's dE/d ln V was on average 1.0 eV from the measured one and its dE/dP 7 meV per GPa, though a soft crystal's error per GPa can be many times that."}, "notes": ["The remaining notes are on the crystal's structure and ground state.", "The gap in r²SCAN+rVV10 is typically 20 to 30% too narrow, by our tests."], "values": {"gap_slope_with_pressure_meV_per_GPa": -44.6, "gap_slope_with_log_volume_eV": 2.48, "least_direct_gap_slope_with_log_volume_eV": 1.05, "hydrostatic_bulk_modulus_GPa": 55.6}, "structure": {"cell": {"a": 7.151, "b": 12.388, "c": 7.148, "beta": 109.49}, "sites": [["Ca", "2a", 0, 0, 0], ["Ca", "4g", 0, 0.3319, 0], ["Ca", "4h", 0, 0.1663, 0.5], ["Mg", "2d", 0, 0.5, 0.5], ["Se", "4i", 0.2591, 0, 0.7428], ["Se", "8j", 0.2426, 0.3386, 0.7437]], "relaxed_in": "r²SCAN+rVV10", "starting_structure": "a calculated one from the Alexandria database"}, "ground_state": {"method": "r²SCAN+rVV10", "program": "dft", "energy_above_hull_meV_per_atom": 19, "band_gap_eV": 2.57, "magnetic_order": "none"}, "notes_on_the_results": {"notes": ["With 2% less and more volume (steps of 0.02 in ln V), and the shape and atoms relaxed, the pressure changes by +1.16 and −1.07 GPa, which is a bulk modulus of 55.6 GPa. Each 1% of volume changes a by 0.33%, b by 0.34% and c by 0.33%, and the angles too.", "The r²SCAN+rVV10 gap changes by −51 meV when squeezed and by +48 meV when stretched, so dE/d ln V is 2.48 eV and dE/dP is −44.6 meV per GPa.", "The least direct gap changes by −22 meV when squeezed and by +20 meV when stretched, so its dE/d ln V is 1.05 eV and its dE/dP is −18.9 meV per GPa."]}, "run_times": {"this_property": ["r²SCAN+rVV10 relaxation in a fixed cell, 7 runs (12 atoms, 135 k-points): from 9 s to 16 s (both of those: 3 steps) on 16 vCPUs (AMD EPYC), summing to 86 s.", "r²SCAN+rVV10 single point with band energies, 3 runs (12 atoms, 36 k-points, bands at 26 k-points): 15 to 19 s each on 4 vCPUs (AMD EPYC), summing to 52 s.", "Together these used 26 vCPU-minutes."]}}